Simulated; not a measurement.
{"formula": "Gd5Ga3", "space_group": "P4/ncc", "property": "altermagnetism and spin splitting", "method": {"name": "r²SCAN", "program": "dft", "known_error": "Its classing of a given order agreed with a second analysis for all 137 antiferromagnets in our tests, and r²SCAN overstated the largest splitting by 40% in the one metal that we set against photoemission (Yang et al., arXiv:2405.12575)."}, "notes": ["The remaining notes are on the crystal's structure and ground state.", "r²SCAN can choose the wrong magnetic order in a metal."], "values": {"is_altermagnet": true, "largest_spin_moment_within_a_sphere_μB": 7.33, "wave_type": "g", "mean_splitting_in_the_top_1_eV_of_filled_states_eV": 0.017, "mean_splitting_in_the_bottom_1_eV_of_empty_states_eV": 0.019, "largest_splitting_in_those_filled_states_eV": 0.108, "largest_spin_polarisation_of_a_current_percent": 0, "is_clearly_below_other_sorts_of_order": true, "best_other_order_less_best_altermagnet_meV_per_magnetic_atom": 7.1}, "structure": {"origin_choice": 2, "cell": {"a": 7.618, "c": 14.56}, "sites": [["Gd", "4c", 0.25, 0.25, 0.2293], ["Gd", "16g", 0.0667, 0.5941, 0.1003], ["Ga", "4c", 0.25, 0.25, 0.011], ["Ga", "8f", 0.1312, 0.8688, 0.25]], "relaxed_in": "r²SCAN", "starting_structure": "a measured one from the Crystallography Open Database"}, "ground_state": {"method": "r²SCAN", "program": "dft", "energy_above_hull_meV_per_atom": 1, "magnetic_order": "antiferromagnetic"}, "notes_on_the_results": {"notes": ["In the calculated order, spins are parallel out to 3.41 Å, and opposed in all of the Gd1–Gd2 pairs at 3.51 Å and in none at 3.66 Å. An element's sites are numbered as they come in the structure. The real crystal's pattern can be another.", "It is an altermagnet, of g-wave type. No translation or inversion takes one spin's atoms to the other's, but a twofold rotation does. So the two spins' bands are split, with a sign that changes across four surfaces through Γ. Of the orders that were searched, the best that isn't an altermagnet lies 7.1 meV per Gd higher. That compares the best order of each sort on the structure and k-points of the search's rougher runs, and so leaves out what each gains by relaxing. An order that alternates from cell to cell is no altermagnet. For each of the 5 distinct ways to double the cell, the one that is most like this order was also run, with no atom moved from this order's own relaxed structure. The lowest of those, which alternates across the (001) planes, lies 8.1 meV per Gd higher. The energy that is given for the best other order counts the lowest of the doubled cells too.", "The splittings leave out spin–orbit coupling, and are between each band and the same band of the other spin at its k-point. A mean splitting is over a mesh of 251 k-points that is skewed to keep off the planes where symmetry allows no splitting. The largest splitting found in the top 1 eV of the filled states is 0.11 eV, between −1.10 and −0.99 eV from the Fermi level, at a point near k = (0.37, 0.19, 0.04). Bands are paired in order of energy, which understates a splitting where they cross. By its symmetry, a current is unpolarised in every direction. Here k is in the reciprocal axes of the conventional cell."]}, "run_times": {"this_property": ["r²SCAN single point with band energies (32 atoms, 128 k-points, bands at 125 k-points, spin-polarised): 4.9 min on 16 vCPUs (AMD EPYC).", "r²SCAN single point, 6 runs (spin-polarised): from 58 s (32 atoms, 64 k-points) to 12 min (64 atoms, 32 k-points) on 16 vCPUs, summing to 31 min.", "Together these used 9.6 vCPU-hours."]}}